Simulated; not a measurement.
{"material": "P-3m1 Mg(OH)₂(0001) on Fm-3m Ni(111)", "what": "A dielectric film's permittivity, and the inverse capacitance of its ideal interface, calculated in r²SCAN+rVV10", "check_against_measurements": "The interface capacitance from this method failed its check against measurements, so it is only an ideal, abrupt interface's and shouldn't be taken for a real device's. On six measured capacitors it did worse than guessing, being about 60 m²/F too low for two of amorphous Al₂O₃, for which sapphire stood in, and from 7 too low to 9 too high for the others. The permittivities were far better than guessing, but also missed the bars that were set beforehand: the static one through a few crystals with soft modes, and the electronic one narrowly.", "cell": {"method": "Both lattices are from r²SCAN+rVV10 in VASP, and the electrode is strained to fit the film. This is the pair's smallest fit, whose faces needn't be those that would grow. The learned potential PET-MAD, with D3's dispersion, relaxed 32 placings and chose the endings and how the two lie. The potential has no spin, so it held the electrode rigid, with stand-ins for any Fe or Co. r²SCAN+rVV10 in our DFT code then relaxed the stack to 0.01 eV/Å, within any symmetry that it nearly had, and with the electrode's last 3 Å held where that potential left it. In DFT the electrode started as a ferromagnet. It wasn't searched for unstable modes, and nothing tests whether the two would react.", "film": {"bulk_lattice_lengths_A": [3.12, 3.12, 4.574], "atoms": 100, "thickness_between_outer_atoms_A": 22.5, "plane_at_the_interface_before_relaxing": "4 H"}, "electrode": {"bulk_lattice_lengths_A": [3.469, 3.469, 3.469], "atoms": 35, "thickness_between_outer_atoms_A": 8.2, "plane_at_the_interface_before_relaxing": "7 Ni", "strain_in_the_plane": "−3.9% and −3.9%"}, "shortest_distance_across": "2.36 Å, from the electrode's Ni to the film's H"}, "definitions": "The permittivity is along the film's normal. For a film of thickness t, 1/C per area is t/(ε ε₀) plus this one interface's inverse capacitance, and a capacitor's other interface adds its own. t counts from where the film would begin if all its atoms had the density of its middle, and each Å by which that plane is moved into the film adds 11.29/ε m²/F. A negative value only means that the film acts thinner than t. The added oxide thickness is the same quantity in Å of SiO₂. The electrode's imperfect screening is included. A small part of that, the Fermi level's rise within its bands, was worked out from its levels outside the program. Here t counts from 1.90 Å above the electrode's highest atom. Our DFT code's own output counts t from the input's dielectric_boundary, midway between the two sides, and lacks that small part, so it prints another value.", "with_relaxed_ions": {"method": "r²SCAN+rVV10, on 5×5 k-points with 0.15 eV of Gaussian smearing. A charged sheet over the film draws in 3×10¹² electrons per cm², and the values come from a straight line through the potential's change in the film. The ions relax in its field, at 0 K, with the film free along its normal and in shear but clamped in its plane. Constant forces cancel those that the first relaxation left.", "program": "Our DFT code (PAW, 500 eV)", "known_error": "The permittivity was a median of 4% from measurements at room temperature, on 39 crystals, but four of the five measured above 30 came out 18 to 110% too high. The inverse capacitance failed its check, and in trials on about 40 stacks a thicker film, a tighter relaxation or an electrode's finer k-mesh moved it by up to 0.8 m²/F, but for one that then fell into another structure.", "moment_of_the_cell_bohr_magnetons": 25.9, "errors_from_the_lines_bend_and_any_leak_alone": {"permittivity": 0.003, "inverse_capacitance_m2_per_F": 0.02}, "static_permittivity": 4.05, "inverse_interface_capacitance_m2_per_F": -1.3, "added_oxide_thickness_A": -0.5}, "with_frozen_ions": {"method": "r²SCAN+rVV10, on 5×5 k-points with 0.15 eV of Gaussian smearing. A charged sheet over the film draws in 3×10¹² electrons per cm², and the values come from a straight line through the potential's change in the film. The ions are frozen.", "program": "Our DFT code (PAW, 500 eV)", "known_error": "The permittivity was 5% too high on average, against 36 measured crystals. This inverse capacitance wasn't compared with measurements. A k-mesh twice as fine moved it by up to 0.3 m²/F on ten electrodes. VASP repeated it within 0.5 on five of the six stacks that had a value in both codes.", "moment_of_the_cell_bohr_magnetons": 25.9, "errors_from_the_lines_bend_and_any_leak_alone": {"permittivity": 0.0008, "inverse_capacitance_m2_per_F": 0.02}, "electronic_permittivity": 2.55, "inverse_interface_capacitance_m2_per_F": 0.6, "added_oxide_thickness_A": 0.2}, "bulk_crystal": {"method": "The dielectric response of the film's bulk crystal in r²SCAN+rVV10, along the film's normal, at 0 K and in a fixed cell", "program": "our DFT code", "known_error": "Against measurements, the electronic value was 5% too high on average (41 crystals). The static one was a median of 5% off (43), but up to 60% too high where a mode is soft, and over three times too high in rutile.", "pressure_at_this_lattice_GPa": 1.1, "static_permittivity": 4.1, "electronic_permittivity": 2.56}, "structure": {"about": "As relaxed above. The first 100 atoms are the film's.", "cell_in_the_plane_A": [[6.239, 0.0], [-3.12, 5.404]], "symbols": "H O Mg O H H O Mg O H H O Mg O H H O Mg O H H O Mg O H H O Mg O H H O Mg O H H O Mg O H H O Mg O H H O Mg O H H O Mg O H H O Mg O H H O Mg O H H O Mg O H H O Mg O H H O Mg O H H O Mg O H H O Mg O H H O Mg O H H O Mg O H Ni Ni Ni Ni Ni Ni Ni Ni Ni Ni Ni Ni Ni Ni Ni Ni Ni Ni Ni Ni Ni Ni Ni Ni Ni Ni Ni Ni Ni Ni Ni Ni Ni Ni Ni", "positions_A": "1.32 0.92 38.91; 1.32 0.92 37.96; -3.36 5.42 36.93; -0.24 1.82 35.88; -0.24 1.82 34.92; 1.32 0.92 34.30; 1.32 0.92 33.34; -0.24 0.02 32.30; -0.24 1.82 31.26; -0.24 1.82 30.30; 1.32 0.92 29.68; 1.32 0.92 28.72; -0.24 0.02 27.68; -0.24 1.82 26.64; -0.24 1.82 25.68; 1.32 0.92 25.06; 1.32 0.92 24.09; -0.24 0.02 23.05; -0.24 1.82 22.01; -0.24 1.83 21.05; 1.31 0.90 20.42; 1.32 0.91 19.46; 2.88 5.42 18.40; -0.24 1.83 17.40; -0.18 1.91 16.45; -0.24 3.62 38.91; -0.24 3.62 37.96; -1.80 2.72 36.93; -1.80 4.52 35.88; -1.80 4.52 34.92; -0.24 3.62 34.30; -0.24 3.62 33.34; -1.80 2.72 32.30; -1.80 4.52 31.26; -1.80 4.52 30.30; -0.24 3.62 29.68; -0.24 3.62 28.72; -1.80 2.72 27.68; -1.80 4.52 26.64; -1.80 4.52 25.68; -0.24 3.62 25.06; -0.24 3.62 24.09; -1.80 2.72 23.05; -1.80 4.52 22.01; -1.80 4.52 21.05; -0.24 3.62 20.45; -0.24 3.62 19.48; 4.44 2.72 18.44; -1.79 4.51 17.40; -1.78 4.41 16.45; 4.44 0.92 38.91; 4.44 0.92 37.96; -0.24 5.42 36.93; 2.88 1.82 35.88; 2.88 1.82 34.92; 4.44 0.92 34.30; 4.44 0.92 33.34; 2.88 0.02 32.30; 2.88 1.82 31.26; 2.88 1.82 30.30; 4.44 0.92 29.68; 4.44 0.92 28.72; 2.88 0.02 27.68; 2.88 1.82 26.64; 2.88 1.82 25.68; 4.44 0.92 25.06; 4.44 0.92 24.09; 2.88 0.02 23.05; 2.88 1.82 22.01; 2.88 1.82 21.05; 4.46 0.91 20.43; 4.45 0.92 19.47; 2.88 0.02 18.43; 2.88 1.82 17.40; 2.89 1.82 16.44; 2.88 3.62 38.91; 2.88 3.62 37.96; 1.32 2.72 36.93; 1.32 4.52 35.88; 1.32 4.52 34.92; 2.88 3.62 34.30; 2.88 3.62 33.34; 1.32 2.72 32.30; 1.32 4.52 31.26; 1.32 4.52 30.30; 2.88 3.62 29.68; 2.88 3.62 28.72; 1.32 2.72 27.68; 1.32 4.52 26.64; 1.32 4.52 25.68; 2.88 3.62 25.06; 2.88 3.62 24.09; 1.32 2.72 23.05; 1.32 4.52 22.01; 1.31 4.52 21.05; 2.87 3.64 20.43; 2.88 3.63 19.47; 1.32 2.72 18.43; 1.31 4.52 17.40; 1.23 4.54 16.44; 2.52 3.09 6.00; 2.07 4.38 8.09; 1.18 3.35 10.14; 2.52 3.09 12.18; 2.08 4.38 14.21; 0.29 2.32 6.00; -0.15 3.61 8.09; -1.05 2.58 10.14; 0.29 2.32 12.19; -0.16 3.61 14.22; 2.07 0.78 6.00; 1.63 2.06 8.09; 0.74 1.04 10.13; 2.07 0.78 12.18; 1.62 2.07 14.22; 4.30 1.55 6.00; 3.86 2.84 8.09; 2.96 1.81 10.13; 4.30 1.55 12.18; 3.86 2.84 14.22; 6.08 0.01 6.00; -0.60 1.29 8.09; 4.75 0.26 10.13; 6.08 0.01 12.18; -0.61 1.29 14.21; -1.49 3.87 6.00; -1.94 5.15 8.09; 3.41 4.12 10.13; -1.49 3.87 12.19; -1.94 5.16 14.21; 0.74 4.64 6.00; 3.41 0.52 8.09; -0.60 4.89 10.14; 0.74 4.64 12.19; 3.41 0.52 14.22"}, "run_times": ["structure search with the learned potential PET-MAD and D3 (135 atoms): 626 s on 16 vCPUs (AMD EPYC).", "r²SCAN+rVV10 relaxation of the stack in our DFT code (135 atoms): 774 s on 32 vCPUs (AMD EPYC).", "r²SCAN+rVV10 gating of the stack with frozen ions in our DFT code (135 atoms): 1,328 s on 32 vCPUs (AMD EPYC).", "r²SCAN+rVV10 gating of the stack with relaxed ions in our DFT code (135 atoms): 3,787 s on 60 vCPUs (Intel Xeon).", "r²SCAN+rVV10 dielectric response of the bulk crystal in our DFT code (5 atoms): 28 s on 16 vCPUs (AMD EPYC)."]}